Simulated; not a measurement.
{"formula": "Nd5Tc2O12", "space_group": "C2/m", "property": "refractive index and optical absorption", "method": {"name": "r²SCAN by independent particles, moved to HSE06's gap, without excitons, local fields, phonons or spin–orbit coupling", "program": "our DFT code", "known_error": "We have no test on magnets or with 4f electrons held in the core, and in our tests on 54 other crystals with direct gaps over 1.2 eV, it missed the refractive index measured below the gap by 3% on average."}, "notes": ["The onsets share the error of HSE06's gap. In our one test on a magnet of a 4d or 5d metal HSE06's gap was about 2 eV wider than the measured one, and in 44 magnetic insulators of 3d metals it missed by 0.7 eV on average.", "The remaining notes are on the crystal's structure and ground state.", "Nd is calculated as trivalent, with its 4f electrons held in the core, so their moment and levels are left out. Its PAW file is pslibrary's, regenerated with an added f projector that was set by agreement with VASP.", "r²SCAN can choose the wrong magnetic order, or give one to a crystal that really has none."], "caution": "Some of these results are doubtful; see the notes after them.", "structure": {"cell": {"a": 12.816, "b": 5.821, "c": 7.74, "beta": 107.72}, "sites": [["Nd", "2a", 0, 0, 0], ["Nd", "4i", 0.3071, 0, 0.1443], ["Nd", "4i", 0.3121, 0, 0.6683], ["Tc", "4h", 0, 0.2222, 0.5], ["O", "4i", 0.0008, 0, 0.6936], ["O", "4i", 0.4992, 0, 0.3329], ["O", "8j", 0.1551, 0.2514, 0.0772], ["O", "8j", 0.1588, 0.2493, 0.5784]], "relaxed_in": "r²SCAN", "starting_structure": "a calculated one from the Open Quantum Materials Database"}, "values": {"refractive_index_at_long_wavelengths": 2.47, "electronic_permittivity": 6.12, "refractive_index_at_589_nm": 2.2, "refractive_index_at_589_nm_by_polarisation": {"at 4° from b": 2.06, "at 6° from c": 2.16, "nearly perpendicular to the bc plane": 2.36}, "birefringence_at_long_wavelengths": 0.77, "birefringence_at_589_nm": 0.298, "abbe_number": null, "onset_of_direct_absorption_at_1_per_μm_eV": 1.24, "onset_above_band_gap_eV": 0.07, "onset_of_direct_absorption_at_10_per_μm_eV": 1.24, "direct_absorption_at_589_nm_per_μm": 0, "efficiency_of_an_ideal_solar_cell_0.5_μm_thick_by_direct_absorption_percent": 13.3}, "ground_state": {"method": "r²SCAN", "program": "our DFT code", "energy_above_hull_meV_per_atom": 0, "magnetic_order_without_4f_moments": "antiferromagnetic"}, "notes_on_the_results": {"notes": ["Every transition is moved up by 0.98 eV, which makes the least direct gap 1.24 eV, as in HSE06. The band gap in HSE06 is 1.17 eV, and without phonons nothing is absorbed between the two.", "The transition across r²SCAN's least direct gap is forbidden or nearly so: its Kane energy 2|p|²/m is under 0.01 eV. No transition at that point up to 3.0 eV higher has a mean Kane energy of 1 eV. But absorption is strong just above that gap, so the transition across the least direct gap doesn't describe the edge.", "Up to 8 eV, the mean ε₂, smoothed by 0.1 eV, has 6 peaks, of which the lowest in energy and the most prominent are 8.4 at 1.3 eV, 1.4 at 2.9 eV, 4.2 at 3.9 eV and 3.2 at 4.6 eV.", "The mean index rises by 0.2457 from 656 to 486 nm, for an Abbe number of 4.9, which doesn't count, since the crystal absorbs at or near those wavelengths.", "Sunlight (AM1.5G) offers 41.5 mA/cm² above the band gap of 1.17 eV, of which a film 500 nm thick on a mirror, with no reflection at its front, absorbs 17.0 by direct transitions. With only the radiative loss of a perfect absorber with that gap, a film's efficiency would be 13.3%. That is as uncertain as the absorption near the edge.", "The shift exceeds the gap that it corrects, so the strength of the absorption near the edge is uncertain. Where that absorption is strong, the index is uncertain too, even at long wavelengths. In a magnet one shift for all transitions is crude, and those within an ion's own shell, which colour many such crystals, are missing. The 4f electrons of Nd are held in the core, so every transition from or to them is missing, and the real crystal can absorb light below these onsets.", "HSE06 can hold up moments and open a false gap in a compound of a 4d or 5d metal that is really a metal, as many ruthenates and molybdates are.", "The remaining notes are on the crystal's structure and ground state.", "Without a U, the gap in r²SCAN of a compound with moments on an open d shell can be several times too narrow."]}, "run_times": {"this_property": ["Our DFT code, HSE06 single point with band energies, 2 runs (38 atoms, 18 k-points, bands at 8 k-points, spin-polarised): 19 to 32 min each on 32 vCPUs (Intel Xeon).", "Our DFT code, PBEsol+U single point, 6 runs (38 atoms, 6 k-points, spin-polarised): 33 to 73 s each on 4 vCPUs (Intel Xeon), summing to 4.8 min.", "Our DFT code, PBEsol+U single point, 2 runs (38 atoms, 6 k-points, spin-polarised): 93 s to 2.0 min each on 16 vCPUs (Intel Xeon).", "Our DFT code, PBEsol+U search for the lowest filling of the orbitals (38 atoms, 6 k-points, spin-polarised, light settings): 11 min on 4 vCPUs (Intel Xeon).", "Our DFT code, r²SCAN single point with independent-particle optics (38 atoms, 80 k-points, 343 bands, k·p interpolation between the k-points, spin-polarised): 7.2 min on 16 vCPUs (Intel Xeon).", "Our DFT code, r²SCAN single point with independent-particle optics (38 atoms, 80 k-points, 1 k-point for the optics, 114 empty bands, spin-polarised): 77 s on 16 vCPUs (AMD EPYC).", "Together these used 32 vCPU-hours."]}}